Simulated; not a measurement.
{"material": "amorphous Ta₈₃Hf₁₇ oxide", "family": "optical oxide films and glasses", "design": {"base": "Ta", "second": "Hf", "second_percent": 17, "third": null, "third_percent": 0, "fourth": null, "fourth_percent": 0}, "nominal_atomic_percent": {"Hf": 4.98, "O": 70.72, "Ta": 24.3}, "method": "One cell of this glass, which learned potentials quenched from the melt and DFT then relaxed. One cell's values scatter about the glass's. Springs kept the hot anions from pairing. So fast a quench leaves more disorder than a real glass has, and the composition may really crystallise or unmix. VASP then calculated the cells in r²SCAN+rVV10 at one k-point, without spin. A cell counts as relaxed if no force is over 0.15 eV/Å. A learned potential proposes how the ions follow a strain or a field, and directions in which it slides are pinned. That can leave one cell's modulus a fifth too high. The moduli are Voigt's averages, an upper bound. Neighbours are counted within 1.32 times the cation's usual distance to its three nearest anions, and their means are over the cations. The mean bond length averages each kind of bond's median. The formation energy is from the elements' crystals and molecules, whose runs had their own cutoff and k-meshes, with no correction. The electrons' responses are plain r²SCAN's. The spectrum is of independent electrons on a finer mesh, with the empty bands raised by HSE06's shift. Tauc's line is fitted where α is 30,000 to 200,000 per cm, and no gap is given where it ends well below the cells' lowest transitions. The index is at 633 nm, from ε∞ in a finite field, with that spectrum's dispersion.", "check_against_measurements": {"summary": "Against measurements on dense films and bulk glasses of oxides and oxynitrides, this method's mean error, and its root-mean-square error in a change, were: density 1% low and 5% (45 cases); Young's modulus 18% low and 21% (29 cases); index 1% high and 3% (34 cases); dielectric constant κ 3% low and 37% (76 cases); Tauc gap 13% low and 23% (31 cases, and 1 with no value). Over amorphous materials of all sorts, they were 1% high and 2% for 50 bond lengths, and 1% high and 13% for 53 coordination numbers. No formation energy or thermal conductivity was compared.", "properties": {"density": {"bar": "met", "least_change_taken_as_resolved": "12%"}, "Young's modulus": {"bar": "missed, with an error in a change of 21% (23% among films), against a bar of 11% and 64% for predicting no change", "least_change_taken_as_resolved": "26%"}, "refractive index": {"bar": "missed, with an error in a change of 4.1% among films, against a bar of 3.5% and 19% for predicting no change", "least_change_taken_as_resolved": "7%"}, "dielectric constant κ": {"bar": "missed, with an error in a change of 37% (45% among films), against a bar of 15% and 90% for predicting no change", "least_change_taken_as_resolved": "57%"}, "Tauc gap": {"bar": "missed, with an error in a change of 23%, against a bar of 9% and 39% for predicting no change", "least_change_taken_as_resolved": "26%"}, "mean bond length": {"bar": "missed, with an error in a change of 2.7% among films, against a bar of 2% and 22% for predicting no change", "least_change_taken_as_resolved": "4%"}, "mean coordination number": {"bar": "missed, with an error in a change of 13% (15% among films), against a bar of 10% and 69% for predicting no change", "least_change_taken_as_resolved": "17%"}}}, "atoms_in_the_cell": {"Hf": 5, "O": 70, "Ta": 24}, "density_g_per_cm3": 8.133, "youngs_modulus_gpa": 114.21, "mean_coordination": 5.931, "mean_bond_length_angstrom": 1.998, "formation_energy_ev_per_atom": -3.126, "bulk_modulus_gpa": 99.387, "shear_modulus_gpa": 43.642, "failures": [], "structure_from_the_learned_potential": {"cubic_cell_side_angstrom": 11.098, "positions_angstrom": {"Hf": [[10.286, 6.556, 3.54], [2.944, 5.073, 9.679], [9.268, 8.867, 8.851], [8.948, 5.953, 7.053], [6.304, 3.215, 8.375]], "O": [[4.648, 6.093, 9.401], [2.01, 3.268, 2.613], [7.186, 5.103, 8.0], [2.677, 9.535, 9.802], [1.802, 0.067, 6.753], [1.459, 3.279, 8.181], [6.443, 7.928, 8.072], [0.573, 7.815, 3.023], [4.158, 8.064, 0.491], [2.563, 9.535, 2.028], [7.755, 9.832, 1.756], [4.213, 3.301, 8.482], [10.481, 1.537, 7.079], [10.824, 6.51, 8.138], [9.414, 1.971, 2.884], [8.167, 9.39, 10.522], [10.413, 6.622, 5.497], [6.455, 7.35, 2.563], [7.243, 3.676, 3.749], [0.119, 2.478, 0.863], [10.607, 4.607, 3.016], [5.926, 3.579, 6.359], [8.829, 8.054, 7.019], [4.563, 4.293, 3.771], [0.191, 2.356, 4.724], [6.582, 7.005, 11.081], [2.163, 2.384, 5.978], [9.766, 6.606, 0.864], [6.39, 1.714, 10.46], [5.282, 10.513, 0.167], [2.589, 3.326, 10.723], [0.802, 0.658, 2.984], [8.418, 1.412, 5.397], [7.006, 1.322, 1.865], [8.609, 2.507, 8.813], [2.26, 7.093, 5.215], [4.825, 6.068, 5.716], [6.023, 10.381, 6.437], [11.083, 1.543, 9.726], [10.135, 4.381, 10.101], [6.342, 4.279, 10.176], [5.677, 10.07, 3.483], [4.051, 7.101, 3.008], [5.942, 4.861, 1.579], [3.87, 9.356, 5.229], [1.061, 4.812, 5.893], [7.683, 5.733, 5.427], [8.635, 6.765, 9.239], [8.16, 9.55, 4.876], [3.186, 0.69, 4.235], [1.618, 8.413, 7.383], [4.711, 2.585, 1.393], [2.448, 0.902, 9.083], [1.285, 5.996, 10.404], [2.399, 5.841, 7.923], [6.168, 8.038, 5.077], [8.929, 7.886, 2.83], [10.53, 9.741, 1.523], [4.275, 1.041, 6.686], [8.374, 10.41, 7.725], [8.376, 3.302, 0.692], [9.798, 4.157, 6.925], [3.595, 5.392, 0.913], [6.789, 1.506, 7.585], [0.917, 9.98, 4.676], [10.906, 10.054, 8.606], [2.464, 0.464, 0.555], [10.466, 8.273, 10.405], [8.813, 0.782, 10.939], [5.971, 1.305, 4.367]], "Ta": [[0.311, 3.223, 6.644], [6.07, 4.777, 5.051], [1.582, 10.01, 8.23], [7.144, 8.922, 6.446], [9.596, 2.526, 10.438], [3.04, 2.028, 7.65], [7.125, 8.928, 3.407], [9.246, 8.532, 0.907], [0.017, 2.825, 2.804], [0.891, 9.695, 2.805], [4.014, 7.525, 4.788], [6.497, 3.249, 0.653], [5.193, 6.681, 1.336], [6.488, 6.442, 9.269], [4.807, 11.091, 5.083], [7.667, 1.916, 3.715], [1.591, 1.789, 10.727], [1.458, 0.769, 4.877], [10.553, 6.201, 10.18], [3.709, 3.92, 2.165], [3.539, 9.836, 0.337], [7.136, 0.143, 0.364], [1.181, 6.521, 6.713], [8.596, 1.129, 7.263]]}}, "structure_relaxed_by_dft": {"cubic_cell_side_angstrom": 10.907, "positions_angstrom": {"Hf": [[9.865, 6.317, 3.558], [2.989, 5.112, 9.655], [8.949, 8.656, 8.586], [8.839, 5.828, 6.674], [6.162, 3.428, 7.551]], "O": [[4.63, 6.198, 9.869], [1.908, 3.177, 2.546], [6.929, 5.332, 7.297], [2.451, 9.398, 9.71], [2.197, 0.187, 7.082], [1.484, 2.911, 8.655], [6.101, 7.797, 8.067], [0.35, 7.715, 3.14], [4.217, 8.102, 0.581], [2.32, 9.371, 1.981], [7.388, 9.462, 1.692], [4.076, 3.801, 8.291], [10.695, 1.122, 6.403], [10.433, 6.55, 8.016], [9.142, 1.991, 3.055], [7.927, 9.272, 10.289], [10.433, 6.426, 5.45], [6.243, 6.568, 2.855], [6.914, 3.566, 2.862], [0.159, 2.382, 0.64], [10.345, 4.555, 2.794], [6.762, 3.38, 5.317], [8.376, 7.866, 6.777], [4.505, 4.503, 3.301], [0.289, 2.721, 4.678], [6.67, 6.851, 0.204], [2.045, 2.424, 6.175], [9.571, 6.508, 0.885], [6.241, 1.676, 10.386], [5.174, 10.386, 0.056], [2.871, 3.369, 10.828], [0.668, 0.762, 3.095], [8.288, 1.149, 5.487], [7.06, 1.166, 1.836], [9.907, 2.083, 8.436], [2.203, 6.552, 5.189], [4.983, 5.605, 5.425], [5.306, 10.211, 6.36], [0.683, 0.477, 9.689], [9.807, 4.305, 9.701], [6.534, 4.25, 9.455], [5.268, 9.565, 3.104], [3.818, 7.071, 2.843], [5.448, 4.577, 0.884], [3.47, 8.924, 4.945], [1.028, 4.688, 6.788], [8.05, 5.758, 4.652], [8.365, 6.645, 9.174], [7.628, 9.429, 4.792], [3.064, 0.716, 4.442], [1.183, 8.476, 7.35], [4.699, 2.3, 1.692], [3.333, 1.139, 9.262], [1.156, 5.801, 10.237], [2.592, 6.273, 8.034], [5.808, 7.857, 5.094], [8.604, 7.742, 2.787], [10.179, 9.637, 1.607], [4.885, 1.958, 6.785], [7.704, 10.17, 7.666], [8.292, 3.249, 0.566], [9.472, 3.92, 6.671], [3.221, 5.532, 0.957], [7.477, 2.002, 7.865], [0.797, 9.926, 4.796], [10.165, 10.15, 7.986], [2.653, 0.641, 0.838], [10.222, 8.22, 10.149], [8.654, 0.801, 10.424], [5.891, 0.943, 4.168]], "Ta": [[0.217, 3.048, 7.033], [6.254, 4.934, 4.204], [1.247, 10.084, 8.311], [6.627, 8.833, 6.578], [9.566, 2.47, 10.354], [3.27, 2.138, 7.637], [6.867, 8.507, 3.395], [8.969, 8.39, 0.878], [10.878, 2.764, 2.818], [0.728, 9.519, 2.905], [3.888, 7.099, 4.639], [6.387, 2.939, 0.863], [4.941, 6.497, 1.203], [6.476, 6.157, 9.269], [4.555, 10.52, 4.64], [7.421, 1.964, 3.949], [1.91, 1.723, 10.453], [1.219, 0.899, 5.002], [10.28, 6.095, 10.016], [3.531, 3.764, 1.862], [3.413, 9.774, 0.364], [6.996, 0.037, 0.294], [1.219, 6.591, 6.831], [8.82, 0.837, 7.261]]}}, "run_times": ["melt and quench on the learned potential PET-MAD-S 1.6, 4 runs (99 atoms): 4,277 to 4,806 s each on 4 vCPUs (Intel Xeon).", "r²SCAN+rVV10 relaxation in VASP, 6 runs (99 atoms): 412 to 3,359 s each on 16 vCPUs (AMD EPYC, Intel Xeon).", "r²SCAN response to a field in VASP, 4 runs (99 atoms): 1,517 to 3,330 s each on 16 vCPUs (AMD EPYC, Intel Xeon).", "r²SCAN+rVV10 force constants in VASP, 4 runs (99 atoms): 462 to 1,055 s each on 16 vCPUs (AMD EPYC, Intel Xeon).", "r²SCAN+rVV10 elastic constants in VASP, 6 runs (99 atoms): 957 to 1,702 s each on 16 vCPUs (AMD EPYC, Intel Xeon).", "HSE06 levels in VASP, 4 runs (99 atoms): 189 to 361 s each on 16 vCPUs (AMD EPYC, Intel Xeon).", "r²SCAN optical spectrum in VASP, 4 runs (99 atoms): 473 to 1,021 s each on 16 vCPUs (AMD EPYC, Intel Xeon).", "melt and quench on the learned potential PET-MAD-S 1.6 (with VASP's single points, to correct its pressure), 2 runs (99 atoms): 7,212 to 7,788 s each on 4 vCPUs (AMD EPYC, Intel Xeon)."]}